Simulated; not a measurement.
{"formula": "KPbScBr6", "space_group": "P-31c", "property": "spin–orbit splittings at the band edges", "method": {"name": "r²SCAN with spin–orbit coupling", "program": "dft", "known_error": "In our tests on 11 semiconductors with no atom heavier than tellurium, r²SCAN's split-off energies were typically 5% under the measured ones (in Carrier and Wei, arXiv:cond-mat/0403409), while its gaps are usually too narrow, and its spin splittings have had only one test against measurement (Sakano et al., arXiv:1205.3005)."}, "notes": ["The bands, and so the gap, were made self-consistent with spin–orbit coupling, with no atom moved.", "The crystal has an inversion, which with time reversal keeps every level twofold, so no band's spins are split.", "Coordinates of k are in the reciprocal axes of the conventional cell.", "The remaining notes are on the crystal's structure and ground state.", "The gap of a halide in r²SCAN+rVV10 is typically 25 to 35% too narrow, by our tests.", "With spin–orbit coupling a gap in r²SCAN+rVV10 is usually too narrow, so it needn't be nearer the real one than the gap without."], "values": {"r²SCAN_gap_without_the_coupling_eV": 3.42, "r²SCAN_gap_with_the_coupling_eV": 3.25, "valence_top_at": "near k = (0.17, 0.17, 0)", "conduction_bottom_at": "near k = (0.17, 0.17, 0)", "valence_spin_splitting_meV": 0, "valence_spin_splitting_coefficient_α_eV_Å": 0, "conduction_spin_splitting_meV": 0, "conduction_spin_splitting_coefficient_α_eV_Å": 0}, "structure": {"cell": {"a": 7.404, "c": 13.211}, "sites": [["K", "2b", 0, 0, 0], ["Pb", "2c", "1/3", "2/3", 0.25], ["Sc", "2d", "2/3", "1/3", 0.25], ["Br", "12i", 0.0366, 0.3835, 0.6317]], "relaxed_in": "r²SCAN+rVV10", "starting_structure": "a calculated one from the Alexandria database"}, "ground_state": {"method": "r²SCAN+rVV10", "program": "dft", "energy_above_hull_meV_per_atom": 29, "magnetic_order": "none"}, "notes_on_the_results": {"notes": ["Without the coupling, neither edge is a threefold level that lies clear of the other bands, so no split-off energy is given."]}, "run_times": {"this_property": ["r²SCAN single point, 2 runs (18 atoms): 12 s (18 k-points) and 23 s (75 k-points) on 4 vCPUs (Intel Xeon).", "r²SCAN single point with band energies (18 atoms, 18 k-points, bands at 26 k-points): 8 s on 16 vCPUs (Intel Xeon).", "r²SCAN single point with band energies (18 atoms, 18 k-points, bands at 14 k-points): 25 s on 4 vCPUs (Intel Xeon).", "r²SCAN+SOC single point with band energies (18 atoms, 18 k-points, with a search for the band edges over many further k-points): 23 s on 16 vCPUs (Intel Xeon).", "Together these used 12 vCPU-minutes."]}}